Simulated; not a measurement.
{"step": "MeCpH* → (MeCp)* + H*", "abbreviations": {"MeCpH": "1-methylcyclopentadiene, C6H8", "MeCp": "methylcyclopentadienyl, C6H7"}, "face": "Rh(111)", "about": "Part of a network of reactions for the thermal atomic layer deposition of Rh on itself. The slab was cut from the crystal at rev-vdW-DF2's lattice (a = 3.811 Å), and is 6.6 Å thick, with its lowest 50% of atoms held. In rev-vdW-DF2's tests of this slab with Cl, CO and an adatom, a finer k-mesh than the energies' moved an energy of adsorption by up to 0.01 eV (0.6%), a wider cell (where the site was the same) by 0.04 eV (2.1%), and more held layers by 0.06 eV (3.0%), where the percentages are of those energies' mean size. The clean slab has no moment in rev-vdW-DF2, but r²SCAN+rVV10 has a magnetic state that is 3 meV an atom lower, which isn't used.", "method": "Plane-wave PAW DFT in our DFT code. rev-vdW-DF2 made the structures and vibrations, from starts that learned potentials proposed, and r²SCAN+rVV10, optB88-vdW and RPBE are single points on those structures. optB88-vdW is close kin to rev-vdW-DF2, so their agreement shows little, and RPBE has no dispersion, so it binds large fragments too weakly. A star marks what is adsorbed. Each fragment is alone in its cell on a clean face, where a film that grows is crowded and rough. Energies are electronic, with no zero-point energy unless they say so. The slab is Rh64, with its lowest 32 atoms held, in a cell of 1.01 nm² by 25 Å, with a dipole correction. Its k-mesh is 2×2 shifted for structures and 3×3 shifted for energies, which are extrapolated from a Gaussian smearing of 0.2 eV. Each energy had a search for lower electronic states. rev-vdW-DF2's also tested for a magnet, and the other methods have spin only where it found one. Wavenumbers are with the slab held still, so by the reduced mass the stretch of a bond to one of its atoms is too low, by up to about half where that atom is much the lighter. Reactants and products are each at their lowest found, and apart, from runs that aren't among those timed here. Free molecules and solids were relaxed in rev-vdW-DF2 too, in cells and meshes of their own, and each method has one cutoff for them and the slab. Atoms count as bonded within 1.22 times the sum of their covalent radii plus 0.1 Å, and hollows of different stacking aren't told apart.", "search": "The learned potential PET-MAD began 18 scans and 40 guesses with the bonds half made, and refined the lowest, which it also tried at 24 other places. Another learned potential climbed from 32 copies of the lowest tops. DFT tried 3 of the lowest paths, and a lower one may exist. Moves between sites and conformers are taken to be faster than the step. One calculator jumped between all these structures, which is the likely cause of any warning on its trajectory's energy.", "known_errors": ["Against 15 barriers of small molecules on Ru, Rh, Ir and NiAl, derived from measurements (three are those of functionals that match molecular beams, one of them RPBE), the mean absolute error was 0.41 eV (46% of the mean size) in rev-vdW-DF2, 0.50 (55%) in r²SCAN+rVV10, 0.35 (39%) in optB88-vdW and 0.16 (18%) in RPBE. On average rev-vdW-DF2 put the 7 from the gas 0.56 eV (77%) too low, the 5 splittings on the surface 0.29 eV (31%) too low and the 3 recombinations 0.28 eV (22%) too high. In rev-vdW-DF2, 29 differences between them of over 0.2 eV (0.87 on average) were 58% off, and 86% had the right sign. So rev-vdW-DF2 missed our pass mark (0.2 eV and 25%, with differences under 50% off and 85% right in sign). RPBE met it. Trends between faces are barely tested. No measured case had a halogen, a precursor or a large ligand, or was on Mo or a silicide.", "A random 162 steps were searched again on PET-MAD alone, about three times as hard and from another seed. In rev-vdW-DF2 its top was over 0.1 eV lower (about 14% of a typical barrier) in 24, and that much higher in 11. Only 10 of the lower ones were converged saddles that lead to the products, and those were at most 0.5 eV lower.", "As a test of the program alone, VASP made r²SCAN+rVV10 single points on the same structures for 1099 steps of smaller fragments without spin. Its barriers differed from our DFT code's by a mean 0.004 eV (0.6% of their mean size), and by at most 0.03."], "outcome": "The top is a saddle that was converged on DFT's forces, with a negative curvature along its mode. DFT relaxations from its two sides gave the structures before and after it. Those could stop at 0.05 eV/Å, so either may be a shelf and no true minimum.", "top_above_the_reactants_eV": {"rev-vdW-DF2": 0.32, "r²SCAN+rVV10": 0.28, "optB88-vdW": 0.42, "RPBE": 0.39, "range": "0.14 eV, 40% of their mean size (0.14 eV without RPBE)"}, "top_above_the_free_molecule_eV": {"rev-vdW-DF2": -2.06, "r²SCAN+rVV10": -2.49, "optB88-vdW": -1.87, "RPBE": -0.26, "range": "2.23 eV, 134% of their mean size (0.62 eV without RPBE)", "signs": "agree"}, "reaction_energy_eV": {"rev-vdW-DF2": -0.57, "r²SCAN+rVV10": -0.66, "optB88-vdW": -0.49, "RPBE": -0.51, "range": "0.17 eV, 30% of their mean size (0.17 eV without RPBE)", "signs": "agree"}, "rates": {"about": "By transition-state theory, at kT/h over the highest in free energy of the top and the two sides, with no tunnelling, diffusion or count of equivalent paths. Where two fragments meet, a constant is per site, and is to be multiplied by both coverages. The adsorbate's atoms vibrate harmonically on a rigid slab, with imaginary modes and those under 50 cm⁻¹ raised to that, which understates the entropy of what is loosely bound.", "°C": [200, 300, 400], "forward": {"rev-vdW-DF2_zero_point_change_to_the_top_eV": -0.12, "rev-vdW-DF2_prefactor_over_the_top_at_300_°C_per_s": "8.1e+12", "log10_rate_constant_per_s": {"rev-vdW-DF2": [10.7, 11.1, 11.5], "r²SCAN+rVV10": [11.1, 11.5, 11.7], "optB88-vdW": [9.6, 10.3, 10.7], "RPBE": [9.9, 10.5, 10.9], "range": [1.5, 1.2, 1.0], "range_without_RPBE": [1.5, 1.2, 1.0]}}, "backward": {"rev-vdW-DF2_zero_point_change_to_the_top_eV": -0.01, "rev-vdW-DF2_prefactor_over_the_top_at_300_°C_per_s": "8.1e+12", "log10_rate_constant_per_s": {"rev-vdW-DF2": [3.5, 5.2, 6.3], "r²SCAN+rVV10": [2.9, 4.7, 6.0], "optB88-vdW": [3.2, 4.9, 6.2], "RPBE": [3.4, 5.1, 6.3], "range": [0.6, 0.5, 0.3], "range_without_RPBE": [0.6, 0.5, 0.3]}}, "from_the_gas": {"about": "Of an ideal gas that is trapped at every collision, and then either leaves or takes this step, on 15 sites a nm².", "collisions_per_site_and_s_at_10_Pa": [9000.0, 8200.0, 7600.0], "log10_chance_per_collision": {"rev-vdW-DF2": [0.0, 0.0, 0.0], "r²SCAN+rVV10": [0.0, 0.0, 0.0], "optB88-vdW": [0.0, 0.0, 0.0], "RPBE": [-2.0, -2.6, -2.9], "range": [2.0, 2.6, 2.9], "range_without_RPBE": [0.0, 0.0, 0.0]}}}, "in_rev-vdW-DF2": {"apart": {"MeCpH*": "C to 1 Rh (×4)", "(MeCp)*": "C to 1 Rh (×5)", "H*": "H to 3 Rh"}, "along_the_path": {"before": {"eV_against_the_top_on_the_structures_mesh": -0.23, "parting_C12–H14_Å": 1.14, "bonded": "C to 1 Rh (×4); H to 1 Rh"}, "top": {"eV_against_the_top_on_the_structures_mesh": 0.0, "parting_C12–H14_Å": 1.48, "bonded": "C to 1 Rh (×5); H to 1 Rh"}, "after": {"eV_against_the_top_on_the_structures_mesh": -0.84, "parting_C12–H14_Å": 2.64, "bonded": "C to 1 Rh (×5); H to 3 Rh"}}, "at_the_top": {"bonds_to_the_slab_Å": {"C5–Rh(s)": [2.16], "C6–Rh(s)": [2.19], "C8–Rh(s)": [2.16], "C10–Rh(s)": [2.16], "C12–Rh(s)": [2.23], "H14–Rh(s)": [1.62]}, "own_bonds_Å": {"C1–C5": 1.5, "C5–C6": 1.44, "C6–C8": 1.48, "C8–C10": 1.44, "C5–C12": 1.51, "C10–C12": 1.5}, "bader_charge_e": -0.07, "bader_charges_e": {"C1": 0.03, "C5": -0.05, "C6": -0.09, "C8": -0.09, "C10": -0.08, "C12": -0.08}, "work_function_eV": {"clean": 5.43, "with_it": 4.25}, "d_band_centre_of_the_bonded_atoms_when_clean_eV": -1.77, "largest_move_of_a_slab_atom_Å": 0.2, "wavenumbers_cm-1": "853i 80 114 121 187 240 291 327 359 394 437 563 604 662 738 785 816 834 887 909 954 977 1000 1031 1096 1120 1194 1219 1285 1311 1355 1372 1406 1420 1940 2875 2909 2923 3000 3066 3073 3084", "structure_Å": "C1 0.00 0.00 2.94; H2 -0.78 -0.76 2.83; H3 -0.41 0.96 2.57; H4 0.21 0.13 4.02; C5 1.26 -0.39 2.22; C6 1.79 -1.73 2.18; H7 1.25 -2.59 2.57; C8 3.26 -1.67 2.16; H9 3.87 -2.49 2.55; C10 3.67 -0.29 2.14; H11 4.62 0.06 2.54; C12 2.44 0.56 2.23; H13 2.45 1.22 3.12; H14 2.23 1.87 1.58; Rh(s) 1.10 -1.12 0.20; Rh(s) 3.85 -1.12 0.16; Rh(s) 2.47 1.24 0.11"}}, "notes": ["No barrier was sought between the gas and its adsorbed state."], "run_times": ["a search for a fragment's poses with the learned potential PET-MAD (78 atoms): 633 s on 16 vCPUs (Intel Xeon).", "a search for a step's saddles with the learned potential PET-MAD (78 atoms): 894 s on 16 vCPUs (AMD EPYC).", "rev-vdW-DF2 search for a saddle and its ends in our DFT code, with the learned potential PET-MAD choosing the steps (78 atoms): 931 s on 16 vCPUs (AMD EPYC).", "rev-vdW-DF2 relaxation of a slab in our DFT code (64 atoms): 27 s on 16 vCPUs (AMD EPYC).", "rev-vdW-DF2 single point on a slab in our DFT code, with a search for lower electronic states, 3 runs (64 to 78 atoms): 18 to 462 s each on 16 vCPUs (AMD EPYC, Intel Xeon).", "r²SCAN+rVV10 single point on a slab in our DFT code, with a search for lower electronic states, 2 runs (64 to 78 atoms): 101 to 266 s each on 16 vCPUs (AMD EPYC).", "optB88-vdW single point on a slab in our DFT code, with a search for lower electronic states, 2 runs (64 to 78 atoms): 40 to 172 s each on 16 vCPUs (AMD EPYC, Intel Xeon).", "RPBE single point on a slab in our DFT code, with a search for lower electronic states, 2 runs (64 to 78 atoms): 29 to 61 s each on 16 vCPUs (AMD EPYC).", "searches for saddles and their ends with a learned potential, and not DFT (78 atoms): 15 s on one shared H100.", "rev-vdW-DF2 force constants of an adsorbate by finite differences in our DFT code, 3 runs (78 atoms): 327 to 1,857 s each on 16 vCPUs (AMD EPYC, Intel Xeon)."]}